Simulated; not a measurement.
{"formula": "Li3Cu4NiO8", "space_group": "C2/m", "property": "relaxed structure and formation energy", "method": {"name": "r²SCAN+U (U = 2.4 eV on Ni)", "program": "dft", "known_error": "On oxides and halides with a U in our tests, it missed measured formation enthalpies by 0.03 eV per atom and volumes by 1% on average. Its competing phases and elements may have used any of our builds. Put on one zero, their energies agreed within 0.13 meV per atom in nine of ten, but about one magnetic run in fifty ended in another state."}, "notes": ["A learned potential took the relaxation's first steps, and DFT finished it. No distortion of lower symmetry was looked for, except any that an order of spins or orbitals brings, so the crystal may be unstable against one.", "The hull is built from a list of measured and predicted phases of these elements, in the same method. Most of those were relaxed by a learned potential and then loosely by DFT, which in a few left the potential's cell as it was.", "The energies of the metals with a U, and of O₂, F₂ and Cl₂, each have a shift that is fitted to measured formation enthalpies.", "The states at the Fermi level are averaged over about 0.1 eV.", "A label such as Li1 counts that element's sites, in the structure's order.", "The formation energy is relative to bcc Li, fcc Cu, Ni's fitted energy and O₂'s fitted energy.", "Our list of phases has no other structure of this formula, so none was compared.", "The relaxed crystal is itself among the listed phases, one from the Materials Project.", "r²SCAN binds monovalent Cu in oxides too weakly against divalent Cu and the metal, by about 0.1 eV for each Cu atom in our test against measurement. So it makes Cu₂O unstable against CuO and Cu, though the real one is stable.", "r²SCAN+U can choose the wrong magnetic order, or give one to a crystal that really has none."], "caution": "Some of these results are doubtful; see the notes after them.", "values": {"formation_energy_eV_per_atom": -1.22, "energy_above_hull_meV_per_atom": 55, "band_gap_eV": 0.0, "states_at_fermi_level_per_eV_per_atom": 0.28, "unenhanced_sommerfeld_coefficient_mJ_per_K2_per_mol_of_atoms": 0.65, "density_g_per_cm3": 5.3, "volume_Å3_per_atom": 9.05, "magnetic_order": "antiferromagnetic", "kind_of_order_is_decided_in_this_method": false, "net_moment_μB_per_formula_unit": 0.0, "dimensions_of_bonding": 3, "is_polar": false, "nearest_neighbours_Å": {"Cu–O": 1.86, "Ni–O": 1.89, "Li–O": 2.06}, "neighbours": {"Li1": "6 O (4 at 2.06 and 2 at 2.55 Å) [LiO₆ octahedron, uneven bonds, angles 84 to 96°]", "Li2": "6 O (2 at 2.08 and 4 at 2.12 Å) [LiO₆ octahedron, angles 82 to 98°]", "Cu1": "4 O at 1.90 Å [CuO₄ square, angles 85 to 95°]", "Cu2": "6 O (2 at 1.96 and 4 at 2.05 Å) [CuO₆ octahedron, angles 86 to 94°]", "Cu3": "6 O (2 at 1.86, 2 at 1.89 and 2 at 2.61 Å) [CuO₄ square, angles 84 to 96°]", "Ni": "6 O (4 at 1.89 and 2 at 2.18 Å) [NiO₆ octahedron, uneven bonds, angles 85 to 95°]", "O1": "3 Cu (2 at 1.89 and 1 at 1.96 Å) and 2 Li at 2.12 Å", "O2": "2 Cu at 1.86 Å (96° apart), 3 Li (2 at 2.08 and 1 at 2.55 Å) and 1 Ni at 2.18 Å", "O3": "1 Ni at 1.89 Å, 3 Cu (1 at 1.90, 1 at 2.05 and 1 at 2.61 Å) and 2 Li at 2.06 and 2.12 Å"}, "shortest_distances_of_other_pairs_Å": {"Li–Cu": 2.76, "Cu–Ni": 2.76, "Li–Li": 2.78, "Cu–Cu": 2.78, "Li–Ni": 3.03}, "lowest_mixture_of_other_formulas": [{"formula": "LiCuO2", "space_group": "P2_1/c", "share_of_atoms": 0.75, "formation_energy_eV_per_atom": -1.354, "structure_is_from": "OQMD"}, {"formula": "CuO", "space_group": "C2/c", "share_of_atoms": 0.125, "formation_energy_eV_per_atom": -0.845, "structure_is_from": "the Materials Project"}, {"formula": "NiO", "space_group": "Fm-3m", "share_of_atoms": 0.125, "formation_energy_eV_per_atom": -1.234, "structure_is_from": "the Materials Project"}], "energy_above_that_mixture_meV_per_atom": 55}, "structure": {"cell": {"a": 10.765, "b": 5.558, "c": 5.523, "beta": 118.83}, "sites": [["Li", "2a", 0, 0, 0], ["Li", "4f", 0.25, 0.25, 0.5], ["Cu", "2b", 0, 0.5, 0], ["Cu", "2c", 0, 0, 0.5], ["Cu", "4e", 0.25, 0.25, 0], ["Ni", "2d", 0, 0.5, 0.5], ["O", "4i", 0.2064, 0, 0.7387], ["O", "4i", 0.2705, 0, 0.2413], ["O", "8j", 0.0259, 0.2698, 0.2754]], "relaxed_in": "r²SCAN+U (U = 2.4 eV on Ni)", "before_relaxation": {"source": "a calculated one from the Materials Project", "space_group": "C2/m", "cell": {"a": 11.016, "b": 5.603, "c": 5.592, "beta": 118.62}, "sites": [["Li", "2a", 0, 0, 0], ["Li", "4f", 0.25, 0.25, 0.5], ["Cu", "2b", 0, 0.5, 0], ["Cu", "2c", 0, 0, 0.5], ["Cu", "4e", 0.25, 0.25, 0], ["Ni", "2d", 0, 0.5, 0.5], ["O", "4i", 0.201, 0, 0.7401], ["O", "4i", 0.2808, 0, 0.2442], ["O", "8j", 0.0326, 0.2633, 0.2699]]}}, "notes_on_the_results": {"notes": ["Through its 6 O, Li1 shares edges with 4 Li and 8 Cu, and corners with 6 Ni. Through its 6 O, Li2 shares edges with 4 Li, 4 Cu and 2 Ni, and corners with 8 Cu. Through its 4 O, Cu1 shares edges with 2 Li and 2 Ni, and corners with 4 Li and 8 Cu (Cu–O–Cu 83 to 165°). Through its 6 O, Cu2 shares edges with 6 Li, 4 Cu and 2 Ni, and corners with 4 Cu (Cu–O–Cu 165°). Through its 6 O, Cu3 shares edges with 4 Li, 4 Cu and 2 Ni, and corners with 6 Li and 2 Cu (Cu–O–Cu 83°). Through its 6 O, Ni shares edges with 4 Li and 8 Cu, and corners with 6 Li.", "The magnetic order is undecided, since the lowest states are too close to rank with confidence.", "In its magnetic order, a distortion shifts atoms by up to 0.01 Å, which is averaged out in the structure that is given.", "Occupations of the d shells' natural orbitals, out of 1 for each spin, with U = 2.4 eV on Ni: Ni, majority 1.00 × 3, 0.99, 0.59 and minority 1.00 × 3, 0.36, 0.24.", "The electrons with a U may settle in several states, and this is the lowest that a search found in this cell.", "The crystal comes out as a metal with its U, which suits insulators: a U favours moments, and an order of charges or orbitals that would open a gap can be missed."]}, "run_times": {"relaxation_and_ground_state": ["The learned potential PET-OMat, first guess at the structure, which DFT may not use (16 atoms): 8 s on 4 vCPUs (AMD EPYC).", "r²SCAN+U single point, 7 runs: from 14 s (16 atoms, 135 k-points, light settings) to 33 s (32 atoms, 18 k-points, spin-polarised, light settings) on 4 vCPUs (Intel Xeon), summing to 2.9 min.", "r²SCAN+U single point, 30 runs (spin-polarised): from 8 s (16 atoms, 135 k-points, light settings) to 53 s (16 atoms, 720 k-points) on 16 vCPUs, summing to 11 min.", "r²SCAN+U search for the lowest filling of the orbitals, 3 runs (spin-polarised, light settings): from 23 s to 52 s (both of those: 16 atoms, 16 k-points) on 4 vCPUs (Intel Xeon), summing to 2.0 min.", "r²SCAN+U relaxation, 7 runs (spin-polarised): from 23 s (16 atoms, 245 k-points, 11 steps) to 2.2 min (32 atoms, 360 k-points, 5 steps) on 16 vCPUs, summing to 8.3 min.", "r²SCAN+U single point, 6 runs (spin-polarised, light settings): from 13 s to 43 s (both of those: 32 atoms, 64 k-points) on 16 vCPUs, summing to 2.4 min.", "r²SCAN+U single point with band energies (32 atoms, 360 k-points, bands at 243 k-points, spin-polarised): 3.7 min on 16 vCPUs (Intel Xeon).", "Together these used 7.2 vCPU-hours."]}}